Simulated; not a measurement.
{"formula": "GaPaSnO6", "space_group": "P-31c", "property": "refractive index and optical absorption", "method": {"name": "r²SCAN by independent particles, moved to HSE06's gap, without excitons, local fields, phonons or spin–orbit coupling", "program": "dft", "known_error": "In our tests on 54 crystals with direct gaps over 1.2 eV, it missed the refractive index measured below the gap by 3% on average, while Abbe numbers were about a quarter too high, and absorption near the edge was often only half the measured."}, "notes": ["If p, d or f levels of Pa form a band edge, spin–orbit coupling mixes them, which can brighten a weak or forbidden transition, though not one that parity forbids, and can shrink the spread between polarisations. r²SCAN misplaces the f levels of Pa, so the transitions from or to them are unreliable.", "The onsets share the error of HSE06's gap. In our three tests on gaps that end in an empty f level, HSE06 without spin–orbit coupling lay 0 to 1.1 eV above the measured optical gap.", "Coordinates of k are in the reciprocal axes of the conventional cell.", "The remaining notes are on the crystal's structure and ground state.", "Few compounds of Pa have been made, so a missing competing phase is likelier than usual.", "Where empty 5f levels set the gap, that in r²SCAN can be far narrower than a hybrid functional's, and we haven't tested it against measurement.", "With spin–orbit coupling a gap in r²SCAN is usually too narrow, so it needn't be nearer the real one than the gap without."], "caution": "Some of these results are doubtful; see the notes after them.", "structure": {"cell": {"a": 5.17, "c": 9.601}, "sites": [["Ga", "2c", "1/3", "2/3", 0.25], ["Pa", "2b", 0, 0, 0], ["Sn", "2d", "2/3", "1/3", 0.25], ["O", "12i", 0.0103, 0.3503, 0.1345]], "relaxed_in": "r²SCAN", "starting_structure": "a calculated one from the Alexandria database"}, "values": {"refractive_index_at_long_wavelengths": 1.99, "electronic_permittivity": 3.97, "refractive_index_at_589_nm": 2.03, "refractive_index_at_589_nm_by_polarisation": {"across c": 2.03, "along c": 2.02}, "birefringence_at_long_wavelengths": 0.008, "birefringence_at_589_nm": 0.007, "abbe_number": 39, "onset_of_direct_absorption_at_1_per_μm_eV": 4.89, "onset_above_band_gap_eV": 0.18, "onset_of_direct_absorption_at_10_per_μm_eV": 5.59, "direct_absorption_at_589_nm_per_μm": 0, "efficiency_of_an_ideal_solar_cell_0.5_μm_thick_by_direct_absorption_percent": 0.0}, "ground_state": {"method": "r²SCAN", "program": "dft", "energy_above_hull_meV_per_atom": 49, "magnetic_order": "none"}, "notes_on_the_results": {"notes": ["Every transition is moved up by 1.54 eV, which makes the least direct gap 4.85 eV, as in HSE06. The band gap in HSE06 is 4.71 eV, and without phonons nothing is absorbed between the two.", "The transition across r²SCAN's least direct gap, at a point near k = (0.27, 0, 0), is forbidden or nearly so: its Kane energy 2|p|²/m is under 0.01 eV. The first transition at that point whose mean Kane energy is 1 eV or more lies 2.40 eV higher.", "Some polarisation reaches 1 per μm at 4.88 eV, and at 4.99 eV all of them do, a spread of 0.11 eV. By axis, it is first reached at 4.88 eV across c and 4.99 eV along c.", "Up to 12 eV, the mean ε₂, smoothed by 0.1 eV, has peaks of 2.4 at 6.1 eV, 4.8 at 8.2 eV and 4.5 at 10.5 eV.", "Spin–orbit coupling, which is left out, narrows the least direct gap by 0.19 eV, and may move the onsets by as much."]}, "run_times": {"this_property": ["HSE06 single point with band energies (18 atoms, 32 k-points, bands at 2 k-points): 59 s on 16 vCPUs (Intel Xeon).", "r²SCAN single point with independent-particle optics (18 atoms, 75 k-points, 151 bands, k·p interpolation between the k-points): 62 s on 4 vCPUs (Intel Xeon).", "r²SCAN single point with independent-particle optics (18 atoms, 75 k-points, 1 k-point for the optics, 52 empty bands): 18 s on 4 vCPUs (Intel Xeon).", "Together these used 21 vCPU-minutes."]}}